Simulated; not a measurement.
{"formula": "K2NaBO3", "space_group": "C2", "property": "orbital make-up of the electronic states", "method": {"name": "r²SCAN, with Löwdin's projections of the states", "program": "our DFT code", "known_error": "In our tests on 61 crystals, our DFT code and VASP agreed within 0.05 eV on a centre and 1 point on a share nine times in ten, but another choice of orbitals often changes a share by 10 to 60% of itself, and typically moves a centre by 0.1 eV, or by 0.3 for an early metal's d and 0.7 for a metal's p."}, "notes": ["Our DFT code projects the states on free atoms' orbitals, made orthogonal by Löwdin's method, and our own script averages over energy, so counts and shares are approximate.", "A shell's centre is the mean energy of the middle 80% of its filled states, over all its element's atoms, and its marks are the means around their 10% and 90% points. Its count includes its share of the bonds, so a formally empty shell has one too.", "What a shell has below the lowest energy that is counted, as in the 2s bands of N, O and F, is left out, so its count can be short.", "Energies are from the valence-band top, and states are counted down to −12 eV, or −17 for K 3p. A shell may have gaps between its marks, so its centre is a mean and needn't be a level. Weight in a distant band can pull a mark far out, and the centre too.", "The shares of the highest filled and the lowest empty state are means over any states that are degenerate with them. Those within 0.3 eV can differ, since a flatter band nearby can outweigh that state.", "The remaining notes are on the crystal's structure and ground state.", "The gap in r²SCAN is typically 20 to 30% too narrow, by our tests."], "caution": "Some of these results are doubtful; see the notes after them.", "structure": {"cell": {"a": 9.371, "b": 6.473, "c": 7.243, "beta": 101.33}, "sites": [["K", "2a", 0, 0, 0], ["K", "2b", 0, 0.3367, 0.5], ["K", "4c", 0.1713, 0.81, 0.6399], ["Na", "4c", 0.138, 0.4866, 0.9301], ["B", "4c", 0.1955, 0.737, 0.2384], ["O", "4c", 0.0732, 0.6172, 0.2437], ["O", "4c", 0.2114, 0.9354, 0.3112], ["O", "4c", 0.196, 0.1595, 0.8494]], "relaxed_in": "r²SCAN", "starting_structure": "a calculated one from the Open Quantum Materials Database"}, "values": {"filled_shells": {"K 3p": {"electrons_per_atom": 5.9, "centre_eV": -12.76, "lower_mark_eV": -13.1, "upper_mark_eV": -12.4}, "B 2p": {"electrons_per_atom": 1.1, "centre_eV": -3.72, "lower_mark_eV": -4.0, "upper_mark_eV": -3.4}, "O 2p": {"electrons_per_atom": 5.1, "centre_eV": -2.11, "lower_mark_eV": -4.5, "upper_mark_eV": -0.4}}, "shares_within_0.3_eV_of_the_valence_band_top_percent": {"O 2p": 97, "the rest": 3}, "shares_within_0.3_eV_of_the_conduction_band_bottom_percent": {"O 2p": 2, "the rest": 97}, "shares_of_the_highest_filled_state_percent": {"O 2p": 98, "the rest": 2}, "shares_of_the_lowest_empty_state_percent": {"O 2p": 1, "the rest": 99}}, "ground_state": {"method": "r²SCAN", "program": "our DFT code", "energy_above_hull_meV_per_atom": 16, "magnetic_order": "none"}, "notes_on_the_results": {"notes": ["The highest energy at which K 3p holds most of the states is −12.29 eV, and the next band begins 7.00 eV above that.", "The rest of the states lies in shells that aren't named, such as most elements' outer s, or in no orbital, as between the atoms. At the conduction-band bottom it is so large that the named shells are a poor description. Most metals' empty p shells aren't projected on, so their neighbours' counts and shares take in part of that weight.", "The remaining notes are on the crystal's structure and ground state.", "The crystal's relaxation moved far from the starting structure."]}, "run_times": {"this_property": ["Our DFT code, r²SCAN single point with density of states (14 atoms, 100 k-points, 968-point k-mesh for the density of states): 67 s on 16 vCPUs (Intel Xeon)."]}}